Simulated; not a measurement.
{"formula": "Ba6Au3Br2", "space_group": "C2/m", "property": "Mössbauer parameters", "of": {"nucleus": "197Au"}, "method": {"name": "r²SCAN", "program": "dft", "known_error": "Those of linear gold(I) were 11 to 38% too small, and those of square-planar gold(III) up to 1.9 mm/s off, most of all where the measured one is near zero."}, "notes": ["Spin–orbit coupling is left out, which can move the gradients at and beside Au. In our tests it moved some heavy elements' by next to nothing, and Bi's in Bi₂Se₃ by over half.", "The line was fitted to shifts from −1.47 to +2.45 mm/s, so one outside that range may be further off."], "caution": "Some of these results are doubtful; see the notes after them.", "values": {"sites": {"Au1": {"isomer_shift_mm_per_s": null, "quadrupole_splitting_mm_per_s": -0.47, "Vzz_1e21_V_per_m2": -4.11, "asymmetry": 0.67, "Vzz_axis": "towards a neighbouring Ba"}, "Au2": {"isomer_shift_mm_per_s": null, "quadrupole_splitting_mm_per_s": 0.36, "Vzz_1e21_V_per_m2": 3.18, "asymmetry": 0.63, "Vzz_axis": "at 71° to its shortest bond (to Ba)"}}}, "structure": {"cell": {"a": 8.18, "b": 14.187, "c": 8.471, "beta": 108.98}, "sites": [["Ba", "4i", 0.2595, 0, 0.7765], ["Ba", "8j", 0.2438, 0.166, 0.2277], ["Au", "2a", 0, 0, 0], ["Au", "4g", 0, 0.3307, 0], ["Br", "4h", 0, 0.1658, 0.5]], "relaxed_in": "r²SCAN", "starting_structure": "a calculated one from the Alexandria database"}, "ground_state": {"method": "r²SCAN", "program": "dft", "energy_above_hull_meV_per_atom": 15, "magnetic_order": "none"}, "notes_on_the_results": {"notes": ["The parameters are for atoms at rest. Velocities are for the γ ray of 77.3 keV. The splitting has the sign of eQVzz, for the ground level's tabulated quadrupole moment Q of +547 mb (Stone, IAEA, INDC(NDS)-0833, 2021). A site's number counts its element's sites in the structure's order.", "At Au1 the isomer shift comes out as +8.46 mm/s.", "At Au1, a coarser mesh of k-points changes the quadrupole splitting by 0.04 mm/s.", "At Au2 the isomer shift comes out as +8.43 mm/s.", "At Au2, a coarser mesh of k-points changes the quadrupole splitting by 0.03 mm/s.", "By Löwdin's projections in the DFT code, Au1's d orbitals hold 9.69 electrons, and dxy + dx²−y² − (dxz + dyz)/2 − dz² is 0.00, with z along the axis of Vzz; Au2's d orbitals hold 9.69 electrons, and dxy + dx²−y² − (dxz + dyz)/2 − dz² is 0.00, with z along the axis of Vzz. These counts move charge from anions to cations, so they compare only between sites with like neighbours, and to about 0.03 electron. A positive imbalance makes Vzz more positive, but uneven p orbitals, which aren't counted, often outweigh it.", "The isomer shift is against a source in Pt, from the density at the nucleus by a straight line that is fitted to the measured shifts of 12 sites. It misses those by nearly a fifth of their range, so the shift isn't given as a value."]}, "run_times": {"this_property": ["r²SCAN single point with electric field gradients (11 atoms, 448 k-points): 3.3 min on 4 vCPUs (Intel Xeon).", "r²SCAN single point with electric field gradients on a coarser k-mesh as a check (11 atoms, 200 k-points): 2.1 min on 4 vCPUs (Intel Xeon).", "r²SCAN single point (11 atoms, 200 k-points): 22 s on 16 vCPUs (Intel Xeon).", "Together these used 27 vCPU-minutes."]}}